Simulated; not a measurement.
{"formula": "ScHfNi2Ga4", "space_group": "Amm2", "property": "orbital make-up of the electronic states", "method": {"name": "r²SCAN, with Löwdin's projections of the states", "program": "our DFT code", "known_error": "In our tests on 61 crystals, our DFT code and VASP agreed within 0.05 eV on a centre and 1 point on a share nine times in ten, but another choice of orbitals often changes a share by 10 to 60% of itself, and typically moves a centre by 0.1 eV, or by 0.3 for an early metal's d and 0.7 for a metal's p."}, "notes": ["Our DFT code projects the states on free atoms' orbitals, made orthogonal by Löwdin's method, and our own script averages over energy, so counts and shares are approximate.", "A shell's centre is the mean energy of the middle 80% of its filled states, over all its element's atoms, and its marks are the means around their 10% and 90% points. Its count includes its share of the bonds, so a formally empty shell has one too.", "Energies are from the Fermi level, and states are counted down to −12 eV, or −17 for Sc 3d, Hf 5d, Ga 4s and Ga 4p. A shell may have gaps between its marks, so its centre is a mean and needn't be a level. Weight in a distant band can pull a mark far out, and the centre too.", "Densities of states are of both spins, and are converged to about 5%, except beside narrow peaks and in dips. Those at the Fermi level are averaged over about 0.1 eV, so beside a steep edge they take in its tail.", "The rest of the states lies in shells that aren't named, such as most elements' outer s, or in no orbital, as between the atoms. Most metals' empty p shells aren't projected on, so their neighbours' counts and shares take in part of that weight.", "The d shell of Sc is wide enough to take in part of the neighbours' states, so its weight in the filled states and at the Fermi level can be too high.", "These states are calculated without spin–orbit coupling, which would split Hf 5d."], "structure": {"cell": {"a": 6.32, "b": 4.033, "c": 9.469}, "sites": [["Sc", "2a", 0, 0, 0], ["Hf", "2b", 0.5, 0, 0.1517], ["Ni", "2a", 0, 0, 0.2808], ["Ni", "2b", 0.5, 0, 0.8706], ["Ga", "4c", 0.201, 0, 0.7109], ["Ga", "4c", 0.2994, 0, 0.4401]], "relaxed_in": "r²SCAN", "starting_structure": "a calculated one from the Open Quantum Materials Database"}, "values": {"filled_shells": {"Sc 3d": {"electrons_per_atom": 1.9, "centre_eV": -2.2, "lower_mark_eV": -6.3, "upper_mark_eV": -0.4}, "Hf 5d": {"electrons_per_atom": 3.1, "centre_eV": -2.64, "lower_mark_eV": -6.9, "upper_mark_eV": -0.5}, "Ni 3d": {"electrons_per_atom": 8.8, "centre_eV": -2.32, "lower_mark_eV": -3.5, "upper_mark_eV": -1.2}, "Ga 4s": {"electrons_per_atom": 1.1, "centre_eV": -7.22, "lower_mark_eV": -10.0, "upper_mark_eV": -2.9}, "Ga 4p": {"electrons_per_atom": 2.4, "centre_eV": -3.6, "lower_mark_eV": -8.0, "upper_mark_eV": -0.9}}, "states_at_the_fermi_level_per_eV_per_atom": 0.23, "mean_states_per_eV_per_atom_in_ranges_from_the_fermi_level": {"−1.5 to 0 eV": 0.57, "−0.3 to 0 eV": 0.27, "0 to 0.3 eV": 0.19, "0 to 1.5 eV": 0.45}, "shares_at_the_fermi_level_percent": {"Hf 5d": 27, "Ga 4p": 24, "Ni 3d": 24, "Sc 3d": 19, "Ga 4s": 2, "the rest": 5}, "states_at_the_fermi_level_per_eV_per_atom_of_its_element": {"Sc 3d": 0.35, "Hf 5d": 0.49, "Ni 3d": 0.22, "Ga 4s": 0.01, "Ga 4p": 0.11}}, "ground_state": {"method": "r²SCAN", "program": "our DFT code", "energy_above_hull_meV_per_atom": 0, "magnetic_order": "none"}, "notes_on_the_results": {"notes": ["Within 1.5 eV of the Fermi level the density of states, per eV and atom and averaged over about 0.1 eV, is highest (0.99) at the lower end of that range. Within 1.5 eV of the Fermi level it is lowest (0.17) at +0.20 eV."]}, "run_times": {"this_property": ["Our DFT code, r²SCAN single point with density of states (8 atoms, 600 k-points, 3,564-point k-mesh for the density of states): 56 s on 16 vCPUs (AMD EPYC)."]}}